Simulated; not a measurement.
{"formula": "TiO2", "space_group": "P2_1/c", "property": "point defect", "of": {"defect": "interstitial O"}, "method": {"name": "r²SCAN supercell at one k-point, searched from several starting structures in PBEsol, relaxed in VASP, given its energies by single points in our DFT code, corrected for its size, and set against HSE06's band edges", "program": "VASP 6.6.1 for the supercells' structures, with our DFT code for their energies, our DFT code for the band edges and the permittivity, and pydefect 0.10.1 for the correction", "known_error": "This sort of defect wasn't checked systematically, but donors' levels deeper than 0.1 eV were 0.4 eV from measured ones on average, and anion vacancies' 0.6 eV; formation energies were 0.5 eV off for Schottky and Frenkel pairs, nearly all in halides, and a like calculation of neutral oxygen vacancies was 0.8 eV off. All those tests but the oxygen vacancies' had VASP's energies for the supercells, and not our DFT code's. The cells weren't relaxed again in our DFT code, which would usually change the energies only slightly. A capture's relaxation and emission peak are more sensitive to that."}, "notes": ["Charges from +2 to −2 were calculated, in a supercell of 96 atoms whose images lie 10.1 Å apart. There, at one mean-value k-point, away from Γ, VASP relaxed 19 defect structures with PBEsol, and then, with r²SCAN, the best at each charge that the defect held. A relaxation stops, often at its first step in the second functional, once it is predicted to gain under 4 meV more in the first or 8 meV in the second, and that gain is counted. One that runs out of steps may have up to 50 meV left. The size correction (after Kumagai and Oba) uses a static permittivity of 21 to 30 by axis.", "O₂ is taken as no richer than at 1000 K and 1 bar, and all else is at 0 K.", "Each charge's spin was chosen at a k-point that splits degenerate levels, and in PBEsol unless another came close there, so a higher one may be the true one. Only its likeliest places were calculated, so a lower one may have been missed. Only the nearest neighbours are listed, so longer bonds may be left out. In such a compound of Ti, HSE06's gap may be too wide as well as too narrow, and the levels' depths err with it. The edges' error also passes into the formation energies of charged states, and of those with a shallow or localised carrier.", "The remaining notes are on the crystal's structure and ground state.", "The gap in r²SCAN is typically 20 to 30% too narrow, by our tests."], "structure": {"cell": {"a": 4.804, "b": 4.866, "c": 5.04, "beta": 99.87}, "sites": [["Ti", "4e", 0.223, 0.0545, 0.2855], ["O", "4e", 0.0537, 0.742, 0.5366], ["O", "4e", 0.4365, 0.1777, 0.6477]], "relaxed_in": "r²SCAN", "starting_structure": "a calculated one from the Materials Project"}, "values": {"host_band_gap_eV": 3.84, "stable_charges": [2, 1, 0, -2], "transition_levels": [{"charges": "+2/+1", "above_valence_band_eV": 0.86, "below_conduction_band_eV": 2.98}, {"charges": "+1/0", "above_valence_band_eV": 1.27, "below_conduction_band_eV": 2.57}, {"charges": "0/-2", "above_valence_band_eV": 2.15, "below_conduction_band_eV": 1.69}], "formation_energy_with_fermi_level_at_valence_band_top_eV": {"+2": 1.33, "+1": 2.19, "0": 3.45, "-1": 6.03, "-2": 7.76}, "formation_energy_with_fermi_level_in_mid_gap_eV": 3.45, "growth_for_these_energies": {"favours_the_defect": "most", "chemical_potentials_from_elements_at_0_K_eV": {"O": -1.1}, "in_equilibrium_with": ["O₂ gas at 1000 K and 1 bar"]}, "opposite_growth": {"chemical_potentials_from_elements_at_0_K_eV": {"O": -3.0}, "in_equilibrium_with": ["solid Ti₉O₁₇ from the Materials Project"], "adds_to_formation_energy_eV": 1.9}, "unpaired_electrons": {"+2": 0, "+1": 1, "0": 0, "-2": 0}, "capture_of_a_carrier": {"charge_before": -1, "captures": "electron", "zero_phonon_line_eV": 2.12, "relaxation_energy_eV": 1.35, "mean_phonon_energy_meV": 58, "huang_rhys_factor": 23.4, "classical_barrier_to_nonradiative_capture_eV": 0.11, "emission_peak_if_radiative_eV": 0.77, "emission_width_at_300_K_eV": 0.73}}, "ground_state": {"method": "r²SCAN", "program": "our DFT code", "energy_above_hull_meV_per_atom": 41, "magnetic_order": "none"}, "notes_on_the_results": {"notes": ["Aligned by the mean electrostatic potential, HSE06's valence-band top lies 0.60 eV below r²SCAN's, and its conduction-band bottom 0.56 eV above r²SCAN's, whose gap is 2.68 eV with the supercell's settings. Unless it is said below, a deep level stays put while those edges move, so its depth changes by that edge's shift.", "The formation energies and levels are from single points in our DFT code with r²SCAN, at the same k-point, on the structures that VASP relaxed: the perfect cell's and the defect's at charges of +2, +1, 0, −1 and −2, and also as the trapped hole distorts it. The elements' energies are our DFT code's too, as the chemical potentials are. The structures, the spins, the orbitals that decide which states count and the relaxation that follows a capture are VASP's. So are r²SCAN's own gap and band edges above.", "The level (0/−2) takes more than one electron at once (negative U), and there the charge −1 lies 0.43 eV higher.", "At a charge of −2, it has 3 Ti at 1.92 to 2.05 Å and 3 O at 2.20 to 2.34 Å, and one O atom has moved 0.8 Å away from it. At a charge of 0, it has 1 O at 1.46 Å. At a charge of +1, with one unpaired electron and 68% of the atoms' spin on two O, it has 1 O at 1.41 Å. At a charge of +2, it has 2 O at 1.46 to 1.53 Å.", "From its element at 0 K, whatever else that would form, it costs 1.10 eV less.", "At a charge of −1 the defect can capture an electron from the conduction-band bottom, which frees 2.12 eV. The atoms then move, by 2.7 amu^½ Å in mass-weighted distance, and give 1.35 eV to phonons, so the emission peaks at 0.77 eV. Of that relaxation, 0.24 eV is the correction for the cell's size, mostly for the ions' polarisation beyond it. The motion and its forces are only those within the cell. By the forces that set off that motion, the phonons' mean energy is 58 meV, and so the Huang–Rhys factor is 23. That makes the band 0.66 eV wide at half its height in the cold, and 0.73 eV at 300 K. The two states' parabolas cross 0.11 eV up, which is the classical barrier to capture without light. Any error in HSE06's gap passes into these energies. This capture is at the level (−1/−2), 1.72 eV above the valence-band top and 2.12 eV below the conduction-band bottom. That isn't among the levels above, since the state at a charge of −1 misses being stable by 0.43 eV where it comes nearest. In that state, with one unpaired electron and 79% of the atoms' spin on two O, it has 3 O at 1.96 to 2.32 Å and 3 Ti at 1.97 to 2.17 Å. Stiff modes rule the phonons' mean energy, so the Huang–Rhys factor is a lower bound. In our tests in GaN, this method's emission peaks were 0.15 to 0.9 eV too low.", "The remaining notes are on the crystal's structure and ground state.", "The crystal lies 41 meV per atom above another structure of this formula, a measured one (COD 7206075) in space group I4_1/amd.", "Another structure of this formula, a measured one (COD 9001681) in space group P4_2/mnm, lies 27 meV per atom below the crystal."]}, "run_times": {"this_property": ["Our DFT code, r²SCAN single point (12 atoms, 90 k-points): 7 s on 4 vCPUs (AMD EPYC).", "Our DFT code, HSE06 single point with band energies (12 atoms, 90 k-points, bands at 5 k-points): 59 s on 16 vCPUs (AMD EPYC).", "Our DFT code, r²SCAN single point with band energies (12 atoms, 160 k-points, bands at 4 k-points): 10 s on 4 vCPUs (AMD EPYC).", "Our DFT code, r²SCAN DFPT Γ-point phonons, permittivity and Born charges with their ground state (12 atoms, 126 k-points, further k-points of its own for the field's response): 22 s on 16 vCPUs (AMD EPYC).", "pydefect, finite-size charge corrections, 29 runs: 2 to 4 s each on 4 vCPUs (AMD EPYC), summing to 76 s.", "Our DFT code, r²SCAN single point, 7 runs (1 k-point): from 72 s (97 atoms) to 1.9 min (97 atoms, spin-polarised, charged cell) on 4 vCPUs (Intel Xeon), summing to 10 min.", "Our DFT code, r²SCAN single point with band energies (12 atoms, 160 k-points, bands at 18 k-points): 14 s on 4 vCPUs (Intel Xeon).", "Its runs, timed or not, include those on the perfect crystal, and any on an element, but not those behind its hull of competing phases."]}}